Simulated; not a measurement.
{"material": "Fm-3m Ni(111) on P6₄22 TaSi₂(0001)", "family": "joints between two conductors", "design": {"substrate": "TaSi2", "film": "Ni", "fit": 1}, "method": "One abrupt interface between two stoichiometric slabs in vacuum, at 0 K, with the film strained to the substrate. Indices are on the axes of each space group's standard setting. Each crystal was relaxed beforehand in r²SCAN+rVV10 in VASP. The learned potential PET-MAD ranked its faces and endings, and with D3 chose the arrangement, and but for magnetic metals and some other magnets set the film's thinning and inner displacements and each slab's far face, which DFT holds as they are. r²SCAN+rVV10 in our DFT code (PAW, 480 eV, dipole correction) relaxed up to 6 Å on each side of the interface, and the same atoms of each slab alone, for up to three pairs of endings. The values are those of the pair with the highest work of separation less the cost of its two cuts, which is the potential's less what the bare slabs gain in DFT.", "check_against_measurements": {"summary": "The works were compared with published values for 30 pairs. The 6 pairs of solid elements, whose values rest on estimated surface energies, were 0.27 J/m² off (root mean square), but the 24 of a metal on a carbide, nitride or boride, mostly measured as liquid drops and then raised by 28% (the median by which the solid metals' calculated surface energies exceed their liquids' measured surface tensions), were 1.3 J/m² too high on average, and their differences hardly beat predicting none (1.15 against 1.26 J/m²). The work functions of 41 faces, nearly all of elements, were 0.31 eV off, and 0.11 eV too low on average. Works between other compounds, and the distance, are unchecked. About a fifth of the library was added after this comparison: most of its magnets, ordered alloys and semimetals, every crystal of over 24 atoms, and those with Pr, Nd or a noble gas.", "properties": {"work of separation": {"bar": "missed, with an error in a change of 1.18 J/m², against a bar of 0.45 and 1.44 for predicting no change", "least_change_taken_as_resolved": "1.45 J/m²"}, "contact potential": {"bar": "missed, with an error in a change of 0.41 eV, against a bar of 0.30 and 0.82 for predicting no change", "least_change_taken_as_resolved": "0.45 eV"}}}, "warnings": ["Nothing tests how far the two crystals would react in time, or whether this interface could be grown. Other faces, endings or oxygen contents can give very different values."], "substrate": {"formula": "TaSi2", "space_group": "P6_422", "lattice_lengths_A": [4.767, 4.767, 6.553], "face": "(0001)", "cells_in_the_ending": 1, "outer_planes_before_relaxing": "TaSi₂, TaSi₂ at 2.2 Å", "on_the_relaxed_bare_face": "each element's outermost atom lies at a depth of 0.0 Å for Si and 0.2 Å for Ta", "bare_work_function_eV": 4.25}, "film": {"formula": "Ni", "space_group": "Fm-3m", "lattice_lengths_A": [3.469, 3.469, 3.469], "face": "(111)", "cells_in_the_ending": 1, "outer_planes_before_relaxing": "Ni, Ni at 2.0 Å", "note": "The lattice lengths are the unstrained crystal's, and the bare levels the strained film's.", "bare_work_function_eV": 5.12}, "fit": "4 cells of Ni(111) on 1 of TaSi₂(0001), with [1-10] along [11-20], in 19.7 Å² and 42 atoms; the film is strained by −2.8% and −2.8% in the plane and +3.1% along its normal", "values": {"work_of_separation_J_per_m2": 5.04, "shortest_distance_across_A": 2.27, "contact_potential_eV": 0.87}, "standard_errors": {}, "definitions": {"work_of_separation_J_per_m2": "The energy to part the interface into two relaxed slabs, with the film still strained.", "shortest_distance_across_A": "The shortest distance between an atom of the substrate and one of the film.", "contact_potential_eV": "The film's work function less the substrate's, on the bare faces that join."}, "search": ["the learned potential PET-MAD, with D3's dispersion, relaxed 32 placings, and has a work of separation of 5.15 J/m² for this one", "TaSi₂ ends, before relaxing and in one cell of its face, in TaSi₂, TaSi₂ at 2.2 Å", "in the search, ferromagnetic Ni kept its bulk's structure throughout"], "other_endings": [], "bonding": "shortest distance across 2.27 Å (Ni–Si, the film's atom first); contacts within 1.17 times their covalent radii and 0.7 Å of both atoms' shortest: Ni–Si 30.5 per nm² at 2.27–2.45 Å, Ni–Ta 15.2 per nm² at 2.38–2.94 Å", "structure": {"cell_A": [[4.767, 0.0, 0.0], [-2.384, 4.129, 0.0], [0.0, 0.0, 38.4]], "symbols": "Ta Si Si Ta Si Si Ta Si Si Ta Si Si Ta Si Si Ta Si Si Ni Ni Ni Ni Ni Ni Ni Ni Ni Ni Ni Ni Ni Ni Ni Ni Ni Ni Ni Ni Ni Ni Ni Ni", "substrate_atoms": 18, "positions_from_the_learned_potential_A": [[1.19, 2.06, 7.66], [-1.23, 3.4, 7.55], [3.61, 0.73, 7.55], [2.38, 0.0, 9.75], [2.39, 2.82, 9.75], [-0.0, 1.31, 9.75], [3.58, 2.06, 11.92], [1.24, 3.47, 11.92], [1.14, 0.67, 11.92], [1.19, 2.06, 14.09], [-1.25, 3.47, 14.1], [3.62, 0.66, 14.09], [-0.0, 4.13, 16.29], [2.36, 2.84, 16.26], [-0.0, 1.3, 16.24], [-1.19, 2.06, 18.37], [1.21, 3.36, 18.54], [1.14, 0.81, 18.45], [2.54, 0.9, 30.85], [3.73, 1.58, 28.78], [2.54, 2.27, 26.72], [2.54, 0.9, 24.65], [3.73, 1.58, 22.59], [2.54, 2.27, 20.52], [0.16, 0.9, 30.85], [1.35, 1.58, 28.78], [0.16, 2.27, 26.72], [0.16, 0.9, 24.65], [1.35, 1.58, 22.59], [0.16, 2.27, 20.52], [1.35, 2.96, 30.85], [2.54, 3.65, 28.78], [3.73, 0.21, 26.72], [1.35, 2.96, 24.65], [2.54, 3.65, 22.59], [3.73, 0.21, 20.52], [-1.03, 2.96, 30.85], [0.16, 3.65, 28.78], [1.35, 0.21, 26.72], [-1.03, 2.96, 24.65], [0.16, 3.65, 22.59], [1.35, 0.21, 20.52]], "relaxed_positions_A": [[1.19, 2.06, 7.66], [-1.23, 3.4, 7.55], [3.61, 0.73, 7.55], [2.38, 0.0, 9.75], [2.39, 2.82, 9.75], [-0.0, 1.31, 9.75], [3.58, 2.06, 11.92], [1.24, 3.47, 11.92], [1.14, 0.67, 11.92], [1.11, 2.07, 14.12], [-1.33, 3.48, 14.1], [3.55, 0.67, 14.11], [-0.13, 4.17, 16.3], [2.26, 2.87, 16.31], [-0.14, 1.35, 16.31], [-1.36, 2.08, 18.49], [1.02, 3.45, 18.5], [0.98, 0.73, 18.5], [3.14, 0.74, 30.84], [4.34, 1.43, 28.77], [3.14, 2.11, 26.71], [3.14, 0.74, 24.66], [4.38, 1.41, 22.69], [3.25, 2.12, 20.87], [0.76, 0.74, 30.84], [1.95, 1.43, 28.77], [0.76, 2.11, 26.71], [0.76, 0.74, 24.7], [1.95, 1.42, 22.65], [0.89, 2.12, 20.35], [1.95, 2.8, 30.84], [3.14, 3.49, 28.77], [4.34, 0.05, 26.71], [1.95, 2.81, 24.66], [3.17, 3.52, 22.67], [4.47, 0.07, 20.36], [-0.43, 2.8, 30.84], [0.76, 3.49, 28.77], [1.95, 0.05, 26.71], [-0.43, 2.81, 24.67], [0.79, 3.49, 22.53], [2.08, 0.05, 20.43]], "largest_force_eV_per_A": 0.032}, "run_times": ["structure search with the learned potential PET-MAD and D3 (42 atoms): 68 s on 16 vCPUs (AMD EPYC).", "r²SCAN+rVV10 relaxation of a slab in our DFT code, 5 runs (18 to 42 atoms): 20 to 1,178 s each on 16 vCPUs (AMD EPYC, Intel Xeon).", "r²SCAN+rVV10 single point of a slab in our DFT code, 3 runs (18 to 42 atoms): 11 to 863 s each on 16 vCPUs (AMD EPYC, Intel Xeon)."]}